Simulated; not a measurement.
{"formula": "SeO2", "space_group": "Pmc2_1", "property": "surface energy and band edges", "of": {"face": "(0 0 1)", "terminations": ["O, with 2 O at 1.21 Å beneath it as cut", "Se, with O at 0.38 Å beneath it as cut"]}, "method": {"name": "r²SCAN+rVV10 on a slab", "program": "dft"}, "notes": ["The cut breaks no bond between nearest neighbours.", "The slab's two sides differ, so its energy and stress are their means, and any pair of numbers is in the order of the terminations.", "The slab is bare and stoichiometric. A learned potential (PET-OMat) chose its cut.", "The remaining notes are on the crystal's structure and ground state.", "A crystal with this formula and space group has been made, but this one began from another, predicted structure, and needn't have the same arrangement of atoms.", "The gap in r²SCAN+rVV10 is typically 20 to 30% too narrow, by our tests."], "caution": "Some of these results are doubtful; see the notes after them.", "structure": {"cell": {"a": 5.081, "b": 4.496, "c": 14.603}, "sites": [["Se", "2a", 0, -0.0423, 0], ["Se", "2a", 0, 0.5254, 0.2521], ["Se", "2b", 0.5, 0.0875, 0.8103], ["Se", "2b", 0.5, 0.335, 0.0629], ["O", "2a", 0, 0.1737, 0.2781], ["O", "2a", 0, 0.3976, 0.52], ["O", "2b", 0.5, -0.0574, 0.9124], ["O", "2b", 0.5, 0.5252, 0.6658], ["O", "4c", 0.249, 0.0593, 0.0831], ["O", "4c", 0.2502, 0.6367, 0.3327]], "relaxed_in": "r²SCAN+rVV10", "starting_structure": "a calculated one from the Alexandria database", "slab": {"atoms": 48, "thickness_A": 29.2, "surface_cell": {"a": 4.5, "b": 5.08, "gamma": 90.0}}}, "values": {"mean_surface_energy_J_per_m2": null, "ionisation_energy_eV": null, "electron_affinity_eV": null}, "ground_state": {"method": "r²SCAN+rVV10", "program": "dft", "energy_above_hull_meV_per_atom": 0, "magnetic_order": "none"}, "notes_on_the_results": {"notes": ["As cut, the slab has an electric field inside, from a polar cut or from charge that passes between its sides, and it wasn't relaxed. Another termination of this face needn't have one. Such a field tilts a slab's levels, and makes its energy depend on its thickness. So its figures are unreliable, and none is given as a value.", "The remaining notes are on the crystal's structure and ground state.", "The crystal's relaxation moved far from the starting structure."], "on_the_method": {"known_error": "None applies, since it gives no value."}}, "run_times": {"this_property": ["The learned potential PET-OMat, first guess at the structure, which DFT may not use (24 atoms): 15 s on 4 vCPUs (AMD EPYC).", "The learned potential PET-OMat, screening and relaxations of candidate slabs, 4 runs (at most 128 atoms): from 3.0 min (1 face) to 17 min (13 faces) on 16 vCPUs (AMD EPYC), summing to 28 min.", "r²SCAN+rVV10 single point, 22 runs: from 19 s (24 atoms, 112 k-points) to 12 min (120 atoms, 52 k-points, cell with vacuum) on 16 vCPUs, summing to 41 min.", "r²SCAN+rVV10 single point, 4 runs (24 atoms): from 41 s (48 k-points) to 48 s (60 k-points) on 4 vCPUs (Intel Xeon), summing to 3.0 min.", "r²SCAN+rVV10 relaxation in a fixed cell, 6 runs (8 k-points, cell with vacuum): from 44 s (72 atoms, 7 steps) to 4.5 min (120 atoms, 9 steps) on 16 vCPUs, summing to 16 min.", "r²SCAN+rVV10 single point with band energies, 2 runs (120 atoms, 8 k-points, cell with vacuum): 2.4 min (bands at 22 k-points) and 12 min (bands at 18 k-points) on 16 vCPUs.", "r²SCAN+rVV10 single point with band energies, 2 runs (24 atoms, bands at 1 k-point): 22 s (18 k-points) and 30 s (30 k-points) on 4 vCPUs (Intel Xeon).", "HSE06 single point with band energies (24 atoms, 18 k-points, bands at 6 k-points): 20 s on 16 vCPUs (AMD EPYC).", "HSE06 single point, 2 runs (72 atoms, 3 k-points, cell with vacuum): 69 to 81 s each on 16 vCPUs (AMD EPYC).", "Together these used 27 vCPU-hours.", "These runs were for 7 cuts of its faces together."]}}